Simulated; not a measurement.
{"formula": "BaMgZn", "space_group": "P-62m", "property": "electric field gradients and quadrupole couplings", "method": {"name": "r²SCAN", "program": "dft", "known_error": "These runs use the DFT code's usual PAW data, as the ground state did."}, "notes": ["The gradients are for atoms at rest. Vzz is the tensor's principal value of largest size. A coupling is the size of eQVzz/h, for the isotope's tabulated quadrupole moment Q (Stone, IAEA, INDC(NDS)-0833, 2021). A site's number counts its element's sites in the structure's order.", "The gradients are those of the magnetic state, whose order, uneven filling of the orbitals or slight distortion can give a site a gradient or an asymmetry that the structure's symmetry forbids. Where it makes a site's atoms differ, the largest is given. An NQR line leaves out the hyperfine field of that order, which would split it."], "caution": "Some of these results are doubtful; see the notes after them.", "values": {"sites": {"Ba": {"Vzz_1e21_V_per_m2": 4.1, "asymmetry": 0.17, "isotope": "137Ba", "quadrupole_coupling_size_MHz": 23.4, "highest_NQR_line_MHz": 11.8}, "Mg": {"Vzz_1e21_V_per_m2": -0.36, "asymmetry": 0.41, "isotope": "25Mg", "quadrupole_coupling_size_MHz": 1.76, "highest_NQR_line_MHz": 0.511}, "Zn1": {"Vzz_1e21_V_per_m2": -1.89, "asymmetry": 0.0, "Vzz_axis": "along c", "isotope": "67Zn", "quadrupole_coupling_size_MHz": 5.57, "highest_NQR_line_MHz": 1.67}, "Zn2": {"Vzz_1e21_V_per_m2": 3.95, "asymmetry": 0.0, "Vzz_axis": "along c", "isotope": "67Zn", "quadrupole_coupling_size_MHz": 11.6, "highest_NQR_line_MHz": 3.49}}}, "structure": {"cell": {"a": 8.365, "c": 4.6}, "sites": [["Ba", "3f", 0.4197, 0, 0], ["Mg", "3g", 0.7801, 0, 0.5], ["Zn", "1a", 0, 0, 0], ["Zn", "2d", "1/3", "2/3", 0.5]], "relaxed_in": "r²SCAN", "starting_structure": "a calculated one from the Alexandria database"}, "ground_state": {"method": "r²SCAN", "program": "dft", "energy_above_hull_meV_per_atom": 42, "magnetic_order": "antiferromagnetic"}, "notes_on_the_results": {"notes": ["At Ba and Mg, a coarser mesh of k-points may change the gradient by up to a quarter, or by 0.04 × 10²¹ V/m² where it is small.", "The remaining notes are on the crystal's structure and ground state.", "Another structure of this formula, one from Alexandria in space group C2/m, lies 11 meV per atom below the crystal.", "Only some starts reach its moments, and DFT often gives such a metal moments that the real one lacks, so this one's may not be real."]}, "run_times": {"this_property": ["r²SCAN single point with electric field gradients (9 atoms, 1,800 k-points, spin-polarised): 7.7 min on 4 vCPUs (Intel Xeon).", "r²SCAN single point with electric field gradients on a coarser k-mesh as a check (9 atoms, 896 k-points, spin-polarised): 6.0 min on 4 vCPUs (Intel Xeon).", "Together these used 55 vCPU-minutes."]}}